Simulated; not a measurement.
{"material": "amorphous Si₂₉Te₃₉S₃₂", "nominal_atomic_percent": {"S": 32.0, "Si": 29.0, "Te": 39.0}, "how_its_cells_were_made": "A learned potential (a NEP) cooled 6 melts of about 100 atoms (starting temperature 1200 K) at 0.7 K/ps, under 0.3 GPa, and another, PET-MAD, annealed them. VASP, in r²SCAN+rVV10 without spin, then relaxed each glass's atoms and volume at 0 K. The melts were cooled under a load, which was chosen to bring six trial glasses near their measured densities. So fast a quench leaves more disorder than a real glass has, and the composition may really crystallise or unmix.", "cells": 6, "density": {"method": "The volume that VASP's r²SCAN+rVV10 gave after the learned potential's quench.", "known_error": "It was about 4% under the measured density in 32 chalcogenide glasses and films.", "g_per_cm3": 3.47}, "thermal_conductivity": {"method": "Calculated by the harmonic theory of Allen and Feldman, in r²SCAN+rVV10 without spin, by our plane-wave PAW DFT code. That relaxed each cell's atoms again at its volume, to 0.003 eV/Å, and found its force constants by perturbation theory, at 300 eV and Γ. They were interpolated to 4×4×4 wavevectors, with the long-ranged forces of the Born charges. A mode's diffusivity sums its couplings to the others by the heat flux, and we gave that sum's delta function a Gaussian's standard deviation of 0.52 to 0.55 meV, which is four spacings of the lower half of the modes. The modes have Bose–Einstein statistics, and the structure is frozen at every temperature. Anharmonicity, the long free paths of sound waves, any electrons' heat and a film's interfaces are left out.", "known_error": "It usually reads low, and it failed its check on changes. For about 35 chalcogenide glasses and films at room temperature, it gave a median of about 0.75 of the measured value, and 0.6 to 1.15 for eight in ten. Most bulk selenides read about 0.7, as did Ge₂Sb₂Te₅, the best-measured film, while one laboratory's films and two Te-rich glasses mostly read high. It followed the changes among bulk Ge–Ga–Se glasses, but among like tellurides it did worse than assuming none. Other temperatures are unchecked, and many such glasses soften or crystallise below 600 K.", "numerical_tests": "In tests on about ten chalcogenide cells, another k-point moved the value at 300 K by up to 4%, and the recommended 500 eV by about 1% at most. Leaving out the Born charges' forces lowered it by 2 to 6%. VASP's force constants, with our own sum, gave 7% more in one cell. Twice the atoms moved GeSe₂'s by −1 ± 3%.", "cautions": ["Some of these results are doubtful; see the notes after them."], "at_300_k_w_per_m_k": 0.121, "its_standard_error_over_the_cells": 0.003, "by_cell_at_300_k_w_per_m_k": {"1": 0.119, "2": 0.126, "3": 0.114, "4": 0.132, "5": 0.112, "6": 0.125}, "thermal_diffusivity_at_300_k_mm2_per_s": 0.109, "by_temperature_w_per_m_k": {"100 K": 0.103, "150 K": 0.111, "200 K": 0.116, "250 K": 0.119, "300 K": 0.121, "400 K": 0.124, "500 K": 0.125, "600 K": 0.126}, "notes_on_the_results": {"cautions": ["In cells 3 and 5, halving or doubling the Gaussian changes the value at 300 K by 10 to 11%."]}}, "minimum_thermal_conductivity": {"method": "Cahill and Pohl's formula, for comparison, with the speeds of sound from Voigt's averages of VASP's r²SCAN+rVV10 elastic constants. For those a learned potential proposed how the ions follow a strain.", "known_error": "It reads high. For about 35 chalcogenides, the value at 300 K was a median 1.3 times the measured one, and 1.1 to 2.1 for eight in ten. Such cells' Young's moduli average about 14% under the measured ones, so the speeds are probably a little low.", "longitudinal_and_transverse_speeds_km_per_s": [2.28, 1.26], "at_300_k_w_per_m_k": 0.26, "at_high_temperature_w_per_m_k": 0.26}, "thermodynamics": {"method": "Our harmonic sums over the same r²SCAN+rVV10 modes of our DFT code, at constant volume.", "known_error": "They weren't checked against measurements. They leave out anharmonicity, expansion, the glass transition and the configurational entropy.", "heat_capacity_j_per_g_k": {"100 K": 0.204, "150 K": 0.253, "200 K": 0.285, "250 K": 0.307, "300 K": 0.321, "400 K": 0.339, "500 K": 0.348, "600 K": 0.353}, "vibrational_entropy_at_300_k_j_per_k_and_mole_of_atoms": 35.1, "zero_point_energy_mev_per_atom": 40.9}, "vibrations": {"method": "Our sums over the same harmonic r²SCAN+rVV10 modes and Allen–Feldman diffusivities of our DFT code, with the cells pooled. A participation ratio is 1 where all atoms share a mode's energy equally.", "known_error": "They weren't checked against measurements. In four cells of various glasses, VASP's wavenumbers agreed within about 5 cm⁻¹ (root mean square). So small a cell describes the lowest band poorly, and overstates a localised mode's participation ratio.", "columns": ["per cent of the modes", "their mean diffusivity in mm²/s", "per cent of the conductivity at 300 K", "their mean participation ratio at Γ", "per cent of the infrared intensity at Γ, by the Born charges of every cell"], "by_wavenumber_per_cm": {"0 to 50": [15.2, 0.289, 45.9, 0.28, 0.4], "50 to 100": [18.8, 0.15, 29.1, 0.3, 1.0], "100 to 150": [12.5, 0.074, 9.4, 0.25, 1.5], "150 to 200": [13.1, 0.045, 5.8, 0.17, 2.1], "200 to 250": [5.6, 0.024, 1.3, 0.16, 1.5], "250 to 300": [3.4, 0.009, 0.3, 0.1, 2.3], "300 to 350": [4.2, 0.025, 0.9, 0.08, 8.2], "350 to 400": [5.6, 0.034, 1.5, 0.08, 9.9], "400 to 450": [6.1, 0.028, 1.2, 0.1, 19.0], "450 to 500": [6.1, 0.07, 2.9, 0.13, 33.0], "500 to 550": [5.1, 0.037, 1.2, 0.1, 12.6], "550 to 600": [3.9, 0.017, 0.4, 0.09, 7.6], "600 to 650": [0.5, 0.003, 0.0, 0.05, 1.0]}}, "dielectric_response": {"method": "Perturbation theory in r²SCAN+rVV10 by our DFT code, on one shifted k-point, with the ions' part from the harmonic modes at Γ. One soft mode can dominate that part in a cell, so these are medians over every cell.", "known_error": "These weren't checked against measurements, and defect levels in a quenched cell's gap can inflate them. In 99 chalcogenide cells the electronic constant was a median 6% above that of a method in VASP, and the static one 9%.", "electronic_dielectric_constant": 6.16, "static_dielectric_constant": 8.06, "mean_born_charges_e": {"S": -1.48, "Si": 2.2, "Te": -0.43}}, "run_times": ["r²SCAN+rVV10 relaxation, perturbation theory with a field and Allen–Feldman sums in our DFT code, 6 runs (100 atoms): 668 to 865 s each on 16 vCPUs (AMD EPYC)."]}